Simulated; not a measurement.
{"formula": "Co4RuGa5", "space_group": "P4/mmm", "property": "relaxed structure and formation energy", "method": {"name": "r²SCAN", "program": "dft", "known_error": "On magnetic metals in our tests, it missed measured formation enthalpies by 0.08 eV per atom and volumes by 2% on average. Its competing phases and elements may have used any of our builds. Put on one zero, their energies agreed within 0.13 meV per atom in nine of ten, but about one magnetic run in fifty ended in another state."}, "notes": ["A learned potential took the relaxation's first steps, and DFT finished it. No distortion of lower symmetry was looked for, except any that an order of spins or orbitals brings, so the crystal may be unstable against one.", "The hull is built from a list of measured and predicted phases of these elements, in the same method. Most of those were relaxed by a learned potential and then loosely by DFT, which in a few left the potential's cell as it was.", "In our tests the cohesive energies of 22 transition metals missed by 0.4 eV per atom on average, and a compound carries its elements' errors in proportion.", "The states at the Fermi level are averaged over about 0.1 eV.", "A label such as Co1 counts that element's sites, in the structure's order.", "The formation energy is relative to ferromagnetic fcc Co (lower in r²SCAN than its usual form), hcp Ru and α-Ga.", "Our list of phases has no other structure of this formula, so none was compared.", "r²SCAN puts the magnetic metals Cr, Fe and Co too low in energy beside many of their compounds, so one that has been made can seem unstable, most of all where that element is among its competing phases. In our tests, the formation energies of CoSb, Co₂P, Zr₂Co, HfCo₂, FeGe, FeSi and Cr₃Si lay about 0.1 to 0.2 eV per atom above measured ones, but those of Pt's alloys with Cr or Fe (CrPt₃, FePt, FePt₃ and Fe₃Pt) lay about as far below.", "r²SCAN can give a metal moments that are too large, or that the real one lacks, and can choose the wrong order."], "caution": "Some of these results are doubtful; see the notes after them.", "values": {"formation_energy_eV_per_atom": -0.211, "energy_above_hull_meV_per_atom": 34, "cohesive_energy_eV_per_atom": 4.15, "band_gap_eV": 0.0, "states_at_fermi_level_per_eV_per_atom": 0.26, "unenhanced_sommerfeld_coefficient_mJ_per_K2_per_mol_of_atoms": 0.6, "density_g_per_cm3": 9.41, "volume_Å3_per_atom": 12.09, "magnetic_order": "antiferromagnetic", "kind_of_order_is_decided_in_this_method": true, "net_moment_μB_per_formula_unit": 0.0, "dimensions_of_bonding": 3, "is_polar": false, "nearest_neighbours_Å": {"Co–Ga": 2.47, "Ru–Ga": 2.56}, "neighbours": {"Co1": "8 Ga (4 at 2.47 and 4 at 2.51 Å), 5 Co (1 at 2.78 and 4 at 2.91 Å) and 1 Ru at 2.95 Å", "Co2": "8 Ga (4 at 2.49 and 4 at 2.50 Å) and 6 Co (1 at 2.78, 1 at 2.79 and 4 at 2.91 Å)", "Ru": "8 Ga at 2.56 Å, 4 Ru at 2.91 Å and 2 Co at 2.95 Å", "Ga1": "8 Co at 2.49 Å and 6 Ga (2 at 2.80 and 4 at 2.91 Å)", "Ga2": "4 Co at 2.51 Å, 4 Ru at 2.56 Å and 5 Ga (1 at 2.81 and 4 at 2.91 Å)", "Ga3": "8 Co (4 at 2.47 and 4 at 2.50 Å) and 6 Ga (1 at 2.80, 1 at 2.81 and 4 at 2.91 Å)"}, "lowest_mixture_of_other_formulas": [{"formula": "CoGa", "space_group": "Pm-3m", "share_of_atoms": 0.6, "formation_energy_eV_per_atom": -0.189, "structure_is_from": "the Materials Project"}, {"formula": "RuGa2", "space_group": "Fddd", "share_of_atoms": 0.3, "formation_energy_eV_per_atom": -0.439, "structure_is_from": "the Materials Project"}, {"formula": "Co", "share_of_atoms": 0.1}], "energy_above_that_mixture_meV_per_atom": 34}, "structure": {"cell": {"a": 2.912, "c": 14.257}, "sites": [["Co", "2g", 0, 0, 0.2072], ["Co", "2g", 0, 0, 0.4023], ["Ru", "1a", 0, 0, 0], ["Ga", "1d", 0.5, 0.5, 0.5], ["Ga", "2h", 0.5, 0.5, 0.1065], ["Ga", "2h", 0.5, 0.5, 0.3033]], "relaxed_in": "r²SCAN", "before_relaxation": {"source": "a calculated one from the Alexandria database", "space_group": "P4/mmm", "cell": {"a": 2.927, "c": 14.457}, "sites": [["Co", "2g", 0, 0, 0.2077], ["Co", "2g", 0, 0, 0.4024], ["Ru", "1a", 0, 0, 0], ["Ga", "1d", 0.5, 0.5, 0.5], ["Ga", "2h", 0.5, 0.5, 0.1069], ["Ga", "2h", 0.5, 0.5, 0.3034]]}}, "notes_on_the_results": {"notes": ["The relaxed crystal is itself among the listed phases, one from Alexandria.", "In its magnetic order, a distortion strains the crystal by up to 1.5%, which is averaged out in the structure that is given.", "Its electrons could fill whole bands, but these overlap the next by at least 1.34 eV."]}, "run_times": {"relaxation_and_ground_state": ["The learned potential PET-OMat, first guess at the structure, which DFT may not use (10 atoms): 8 s on 4 vCPUs (AMD EPYC).", "r²SCAN single point, 9 runs (10 atoms): from 10 s (392 k-points, light settings) to 30 s (392 k-points, spin-polarised, light settings) on 4 vCPUs (AMD EPYC), summing to 3.2 min.", "r²SCAN single point, 26 runs (spin-polarised): from 11 s (20 atoms, 196 k-points, light settings) to 52 s (20 atoms, 392 k-points) on 16 vCPUs (AMD EPYC), summing to 8.2 min.", "r²SCAN relaxation, 6 runs (spin-polarised): from 15 s (10 atoms, 324 k-points, 6 steps) to 38 s (10 atoms, 784 k-points, 5 steps) on 16 vCPUs (AMD EPYC), summing to 3.0 min.", "r²SCAN single point with band energies (20 atoms, 392 k-points, bands at 184 k-points, spin-polarised): 77 s on 16 vCPUs (AMD EPYC).", "Together these used 3.6 vCPU-hours."]}}